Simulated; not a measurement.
{"formula": "GdNiAl", "space_group": "P-62m", "property": "relaxed structure and formation energy", "method": {"name": "r²SCAN", "program": "dft", "known_error": "On alloys and other crystals with few anions or none in our tests, it missed measured formation enthalpies by 0.05 eV per atom and volumes by 1.5% on average. Its competing phases and elements may have used one too. Put on one zero, their energies agreed within 0.13 meV per atom in nine of ten, but about one magnetic run in fifty ended in another state."}, "notes": ["A learned potential took the relaxation's first steps, and DFT finished it. No distortion of lower symmetry was looked for, except any that an order of spins or orbitals brings, so the crystal may be unstable against one.", "The hull is built from a list of measured and predicted phases of these elements, in the same method. Most of those were relaxed by a learned potential and then loosely by DFT, which in a few left the potential's cell as it was.", "In our tests the cohesive energies of 22 transition metals missed by 0.4 eV per atom on average, and a compound carries its elements' errors in proportion.", "The states at the Fermi level are averaged over about 0.1 eV.", "A label such as Ni1 counts that element's sites, in the structure's order.", "The formation energy is relative to ferromagnetic hcp Gd, ferromagnetic fcc Ni and fcc Al.", "A real form can lie above another if it is made at high pressure or temperature. DFT can also misrank two forms, as r²SCAN puts rutile above anatase, and hcp Co above bcc.", "r²SCAN can choose the wrong magnetic order in a metal."], "caution": "Some of these results are doubtful; see the notes after them.", "structure": {"cell": {"a": 6.891, "c": 4.003}, "sites": [["Gd", "3f", 0.4174, 0, 0], ["Ni", "1a", 0, 0, 0], ["Ni", "2d", "1/3", "2/3", 0.5], ["Al", "3g", 0.7692, 0, 0.5]], "relaxed_in": "r²SCAN", "before_relaxation": {"source": "a calculated one from the Materials Project", "space_group": "P-62m", "cell": {"a": 6.975, "c": 3.903}, "sites": [["Gd", "3f", 0.4187, 0, 0], ["Ni", "1a", 0, 0, 0], ["Ni", "2d", "1/3", "2/3", 0.5], ["Al", "3g", 0.7688, 0, 0.5]]}}, "values": {"formation_energy_eV_per_atom": -0.546, "energy_above_hull_meV_per_atom": 6, "cohesive_energy_eV_per_atom": 4.63, "band_gap_eV": 0.0, "states_at_fermi_level_per_eV_per_atom": 0.62, "unenhanced_sommerfeld_coefficient_mJ_per_K2_per_mol_of_atoms": 1.45, "density_g_per_cm3": 7.35, "volume_Å3_per_atom": 18.29, "magnetic_order": "ferromagnetic", "kind_of_order_is_decided_in_this_method": false, "net_moment_μB_per_formula_unit": 7.35, "dimensions_of_bonding": 3, "is_polar": false, "nearest_neighbours_Å": {"Ni–Al": 2.56, "Gd–Ni": 2.88}, "neighbours": {"Gd": "5 Ni at 2.88 Å, 6 Al (2 at 3.14 and 4 at 3.20 Å) and 4 Gd at 3.58 Å", "Ni1": "6 Al at 2.56 Å and 3 Gd at 2.88 Å", "Ni2": "3 Al at 2.72 Å and 6 Gd at 2.88 Å", "Al": "4 Ni (2 at 2.56 and 2 at 2.72 Å), 2 Al at 2.75 Å and 6 Gd (2 at 3.14 and 4 at 3.20 Å)"}, "shortest_distances_of_other_pairs_Å": {"Ni–Ni": 3.98}, "lowest_mixture_of_other_formulas": [{"formula": "Gd2Ni2Al", "space_group": "Immm", "share_of_atoms": 0.556, "formation_energy_eV_per_atom": -0.464, "structure_is_from": "the Materials Project"}, {"formula": "GdNiAl2", "space_group": "Cmcm", "share_of_atoms": 0.444, "formation_energy_eV_per_atom": -0.635, "structure_is_from": "the Materials Project"}], "energy_above_that_mixture_meV_per_atom": -6}, "measured": ["The measured Curie temperature of its Gd atoms is 57 K, on an unmilled sample (Chevalier et al., Applied Physics A, 2005)."], "notes_on_the_results": {"notes": ["Another state ties with parallel spins, which are shown by convention.", "The crystal lies 6 meV per atom above another structure of this formula, one built by analogy with a form of LaNiAl, in space group Pnma. That structure has a formation energy of −0.552 eV per atom and 18.3 Å³ per atom, and is listed with 24 atoms in its primitive cell. On its own mesh of k-points, that structure's gap is zero in r²SCAN.", "The relaxed crystal is itself among the listed phases, one from the Materials Project, and the Materials Project or the COD lists a sample in its space group.", "The magnetic order is undecided, since the lowest states are too close to rank with confidence."]}, "run_times": {"relaxation_and_ground_state": ["r²SCAN single point, 4 runs (9 atoms, spin-polarised): from 21 s (96 k-points) to 46 s (768 k-points) on 4 vCPUs (AMD EPYC), summing to 2.3 min.", "r²SCAN single point, 9 runs (spin-polarised): from 12 s (9 atoms, 360 k-points, light settings) to 68 s (18 atoms, 384 k-points) on 16 vCPUs (AMD EPYC), summing to 4.8 min.", "r²SCAN relaxation, 2 runs (spin-polarised): 21 s (9 atoms, 270 k-points, 6 steps) and 2.0 min (18 atoms, 384 k-points, 4 steps) on 16 vCPUs (AMD EPYC).", "r²SCAN single point with band energies (9 atoms, 768 k-points, bands at 134 k-points, spin-polarised): 31 s on 16 vCPUs (AMD EPYC).", "Together these used 2.2 vCPU-hours."]}}